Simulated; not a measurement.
{"formula": "Bi17W3O33", "space_group": "P1", "property": "band gap and magnetic moments under pressure", "method": {"name": "r²SCAN+U (U = 3 eV on W), from cells of slightly less and more volume with the shape and atoms relaxed, at 0 K", "program": "dft", "known_error": "In our tests of r²SCAN on nine mostly stiff crystals without moments, the gap's dE/d ln V was on average 1.0 eV from the measured one and its dE/dP 7 meV per GPa, though a soft crystal's error per GPa can be many times that, and those tests say nothing of a magnet's slopes."}, "notes": ["The slopes leave out spin–orbit coupling, which can change them.", "The remaining notes are on the crystal's structure and ground state.", "The gap in r²SCAN+U may be too narrow, but a U on Mo or W can also open a gap in a crystal that is really a metal.", "The magnetic orders were compared without spin–orbit coupling, which is strong on W, and can change which is lowest.", "r²SCAN+U can choose the wrong magnetic order, or give one to a crystal that really has none.", "A U can give moments to a compound with one d electron that really has none, as it does the metal SrVO₃, and VO₂, whose ions really pair."], "caution": "The crystal's structure or ground state is in some doubt; see the notes after the results.", "structure": {"cell": {"a": 10.248, "b": 10.281, "c": 10.488, "alpha": 108.45, "beta": 116.67, "gamma": 101.93}, "sites": [["Bi", "1a", 0, 0, 0], ["Bi", "1a", 0.0059, 0.9226, 0.3333], ["Bi", "1a", 0.1036, 0.8092, 0.6952], ["Bi", "1a", 0.1793, 0.6388, 0.3768], ["Bi", "1a", 0.2459, 0.5183, 0.7436], ["Bi", "1a", 0.2762, 0.3974, 0.0684], ["Bi", "1a", 0.3161, 0.2892, 0.4146], ["Bi", "1a", 0.391, 0.2175, 0.772], ["Bi", "1a", 0.42, 0.113, 0.1349], ["Bi", "1a", 0.463, 1.0036, 0.483], ["Bi", "1a", 0.5116, 0.8774, 0.8059], ["Bi", "1a", 0.5788, 0.799, 0.1825], ["Bi", "1a", 0.6782, 0.5944, 0.8863], ["Bi", "1a", 0.6939, 0.5003, 0.2271], ["Bi", "1a", 0.7636, 0.4007, 0.5805], ["Bi", "1a", 0.8085, 0.2874, 0.9508], ["Bi", "1a", 0.9617, 0.103, 0.628], ["W", "1a", 0.0973, 0.71, 0.0374], ["W", "1a", 0.5822, 0.6849, 0.5153], ["W", "1a", 0.8817, 0.2153, 0.2666], ["O", "1a", 0.0489, 0.3205, 0.481], ["O", "1a", 0.0471, 0.9932, 0.7696], ["O", "1a", 0.0584, 0.1342, 0.2449], ["O", "1a", 0.0882, 0.7981, 0.4812], ["O", "1a", 0.1814, 0.9092, 0.0403], ["O", "1a", 0.188, 0.3014, 0.8036], ["O", "1a", 0.218, 0.8287, 0.2884], ["O", "1a", 0.2394, 0.1967, 0.1379], ["O", "1a", 0.2739, 0.6521, 0.6224], ["O", "1a", 0.2702, 0.6756, 0.0602], ["O", "1a", 0.3156, 0.1234, 0.5075], ["O", "1a", 0.3429, 0.965, 0.8388], ["O", "1a", 0.4043, 0.4221, 0.7263], ["O", "1a", 0.3754, 0.5313, 0.3481], ["O", "1a", 0.4486, 0.8072, 0.5428], ["O", "1a", 0.4546, 0.3053, 0.0885], ["O", "1a", 0.4934, 0.7258, 0.9363], ["O", "1a", 0.5019, 0.2171, 0.3921], ["O", "1a", 0.4965, 0.5665, 0.1371], ["O", "1a", 0.5542, 0.1023, 0.7419], ["O", "1a", 0.6731, 0.4005, 0.7214], ["O", "1a", 0.6363, 0.6999, 0.7202], ["O", "1a", 0.6522, 0.3864, 0.9829], ["O", "1a", 0.6914, 0.8184, 0.4868], ["O", "1a", 0.7298, 0.2709, 0.2805], ["O", "1a", 0.6798, 0.5389, 0.4786], ["O", "1a", 0.7683, 0.1136, 0.0283], ["O", "1a", 0.7717, 0.7331, 0.2146], ["O", "1a", 0.8009, 0.0281, 0.2525], ["O", "1a", 0.9382, 0.8066, 0.0477], ["O", "1a", 0.9558, 0.3826, 0.225], ["O", "1a", 0.9741, 0.6189, 0.8162], ["O", "1a", 0.9893, 0.561, 0.0582]], "relaxed_in": "r²SCAN+U (U = 3 eV on W)", "starting_structure": "a calculated one from the Alexandria database"}, "values": {"gap_slope_with_pressure_meV_per_GPa": null, "gap_slope_with_log_volume_eV": null, "least_direct_gap_slope_with_log_volume_eV": null, "log_moment_slope_with_log_volume": null, "hydrostatic_bulk_modulus_GPa": null}, "ground_state": {"method": "r²SCAN+U", "program": "dft", "energy_above_hull_meV_per_atom": 53, "band_gap_eV": 1.38, "band_gap_with_spin_orbit_eV": 1.15, "magnetic_order": "ferromagnetic", "kind_of_order_is_decided_in_this_method": false}, "notes_on_the_results": {"notes": ["Under pressure the structure rearranges, with atoms moving by up to 0.13 Å, so the numbers that follow may be far off, and don't count as results. With 2% less and more volume (steps of 0.02 in ln V), and the shape and atoms relaxed, in the same magnetic order, the pressure changes by +0.97 and −0.78 GPa, which is a bulk modulus of 43.8 GPa. Each 1% of volume changes a by 0.68%, b by 0.18% and c by 0.26%, and the angles too. The r²SCAN+U gap changes by +4 meV when squeezed and by +6 meV when stretched. Those make no single slope. The squeezed side alone gives a dE/d ln V of −0.18 eV and the stretched side 0.32, and neither counts as a result. The least direct gap changes by −6 meV when squeezed and by +10 meV when stretched, so its dE/d ln V is 0.40 eV and its dE/dP is −9.1 meV per GPa. The moments are too weak for a slope, at 0.022 μB per atom. From the squeezed cell to the stretched one, the integral of the spin density's size is 0.022, 0.022 and 0.022 μB per atom.", "The remaining notes are on the crystal's structure and ground state.", "The crystal's relaxation moved far from the starting structure.", "The magnetic order is undecided, since the lowest states are too close to rank with confidence. The spins lie 10.2 Å or more apart and hardly couple, so they would be paramagnetic at all but the lowest temperatures.", "The ground state's band edges weren't searched for again with spin–orbit coupling, so its gap with that may be too wide."]}, "run_times": {"this_property": ["r²SCAN+U relaxation in a fixed cell, 11 runs (53 atoms, 4×4×4 k-mesh, spin-polarised): from 5.7 min (5 steps) to 53 min (9 steps) on 16 vCPUs, summing to 3.4 h.", "r²SCAN+U single point with band energies, 3 runs (53 atoms, 4×4×4 k-mesh, bands at 71 k-points, spin-polarised): 2.7 to 3.5 min each on 16 vCPUs (AMD EPYC), summing to 9.2 min.", "Together these used 56 vCPU-hours."]}}